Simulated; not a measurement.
{"material": "P4₂/mnm TiO₂(100) on P6₃/mmc Ti(10-10)", "what": "A dielectric film's permittivity, and the inverse capacitance of its ideal interface, calculated in r²SCAN+rVV10", "check_against_measurements": "The interface capacitance from this method failed its check against measurements, so it is only an ideal, abrupt interface's and shouldn't be taken for a real device's. On six measured capacitors it did worse than guessing, being about 60 m²/F too low for two of amorphous Al₂O₃, for which sapphire stood in, and from 7 too low to 9 too high for the others. The permittivities were far better than guessing, but also missed the bars that were set beforehand: the static one through a few crystals with soft modes, and the electronic one narrowly.", "cell": {"method": "Both lattices are from r²SCAN+rVV10 in VASP, and the electrode is strained to fit the film. This is the pair's smallest fit, whose faces needn't be those that would grow. The learned potential PET-MAD, with D3's dispersion, relaxed 32 placings and chose the endings and how the two lie. r²SCAN+rVV10 in our DFT code then relaxed the stack to 0.01 eV/Å, within any symmetry that it nearly had, and with the electrode's last 3 Å held where that potential left it. The DFT runs have no spin. It wasn't searched for unstable modes, and nothing tests whether the two would react.", "film": {"bulk_lattice_lengths_A": [4.587, 4.587, 2.957], "atoms": 30, "thickness_between_outer_atoms_A": 22.7, "plane_at_the_interface_before_relaxing": "1 O"}, "electrode": {"bulk_lattice_lengths_A": [2.93, 2.93, 4.638], "atoms": 8, "thickness_between_outer_atoms_A": 8.5, "plane_at_the_interface_before_relaxing": "1 Ti", "strain_in_the_plane": "+0.9% and −1.1%"}, "shortest_distance_across": "2.04 Å, from the electrode's Ti to the film's O"}, "with_frozen_ions": {"method": "r²SCAN+rVV10, with electrons and then holes drawn in by a charged sheet over the film. The ions are frozen.", "program": "our DFT code", "no_value": "The gate changed the filling of the film's own levels by more than our limit, which is 2% of the added carriers, with both electrons and holes. That says nothing of a real stack's leakage, since this functional's gaps are too narrow and the levels may belong to the film's cut faces."}, "bulk_crystal": {"method": "The dielectric response of the film's bulk crystal in r²SCAN+rVV10, along the film's normal, at 0 K and in a fixed cell", "program": "our DFT code", "known_error": "Against measurements, the electronic value was 5% too high on average (41 crystals). The static one was a median of 5% off (43), but up to 60% too high where a mode is soft, and over three times too high in rutile.", "warnings": ["Some of these results are doubtful; see the notes after them."], "pressure_at_this_lattice_GPa": -1.0, "static_permittivity": 311.0, "electronic_permittivity": 6.61, "notes_on_the_results": {"warnings": ["The static dielectric tensor may be off by 0.2% because a polar mode is soft. Rerun with .accuracy('high') and without any SCF tolerance, then compare the two tensors."]}}, "structure": {"about": "As relaxed above. The first 30 atoms are the film's.", "cell_in_the_plane_A": [[2.957, 0.0], [0.0, 4.587]], "symbols": "O Ti O O Ti O O Ti O O Ti O O Ti O O Ti O O Ti O O Ti O O Ti O O Ti O Ti Ti Ti Ti Ti Ti Ti Ti", "positions_A": "2.97 1.69 37.56; 1.49 2.19 36.59; 0.01 3.39 35.80; 1.49 1.00 35.20; 2.97 4.54 34.35; 1.49 3.72 33.46; 0.01 1.43 32.92; 1.49 2.27 32.03; 0.01 3.24 31.14; 1.49 0.93 30.62; 0.01 -0.02 29.76; 1.49 3.70 28.84; 0.01 1.40 28.32; 1.49 2.30 27.46; 0.01 3.22 26.55; 1.49 0.92 26.02; 0.01 0.00 25.19; 1.49 3.67 24.25; 0.01 1.37 23.70; 1.49 2.32 22.90; 0.01 3.23 21.96; 1.49 0.94 21.36; 0.01 -0.01 20.61; 1.49 3.59 19.69; 2.97 1.23 18.97; 1.49 2.32 18.35; 2.97 3.29 17.42; 1.49 1.33 16.45; 2.97 0.04 16.17; 1.49 3.98 14.86; 1.49 4.23 6.00; 0.01 1.93 6.79; 0.01 4.23 8.40; 1.49 1.93 9.29; 1.49 4.22 10.91; 0.01 1.93 11.90; 2.97 4.22 13.42; 1.49 1.97 14.50"}, "run_times": ["structure search with the learned potential PET-MAD and D3 (38 atoms): 100 s on 16 vCPUs (AMD EPYC).", "r²SCAN+rVV10 relaxation of the stack in our DFT code (38 atoms): 97 s on 16 vCPUs (AMD EPYC).", "r²SCAN+rVV10 gating of the stack with frozen ions in our DFT code, 2 runs (38 atoms): 119 to 132 s each on 16 vCPUs (AMD EPYC).", "r²SCAN+rVV10 dielectric response of the bulk crystal in our DFT code (6 atoms): 30 s on 16 vCPUs (Intel Xeon)."]}